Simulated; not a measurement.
{"formula": "KCl", "space_group": "Fm-3m", "property": "the electronic and static permittivities, Born charges and optical vibrations at Γ", "method": {"name": "the dielectric response, starting from the crystal as relaxed in PBE0", "program": "our DFT code", "run_in": "PBE0", "as_run": ["Our DFT code calculated the response to a field and the vibrations at Γ by perturbation theory in PBE0, for the relaxed crystal."], "by_quantity": ["birefringence: PBE0, of the electrons alone, at long wavelengths; in size", "refractive index: PBE0, of the electrons alone, at long wavelengths"], "in_general": "Perturbation theory gives the electronic permittivity and, except in most magnets, the Born charges. Where it can't take the ground state's functional, another stands in. Harmonic vibrations give the ions' part. Against measurements, r²SCAN's electronic permittivity was typically 5% off (HSE06's 2%), at worst 31% high or 66% low, and the top frequency 3%. Across 120 crystals, r²SCAN's static permittivity was typically 4% off below 20, and 21% above. Our DFT code gives the electrons' response and force constants. A repeat uses VASP. Our own scripts take slopes where runs give only forces or Berry phases, impose symmetry and sum rules, find the modes, and apply Gonze and Lee's formulas."}, "notes": ["Our DFT code calculated the response to a field and the vibrations at Γ by perturbation theory in PBE0, for the relaxed crystal."], "structure": {"cell": {"a": 6.34}, "sites": [["K", "4a", 0, 0, 0], ["Cl", "4b", 0.5, 0.5, 0.5]], "relaxed_in": "PBE0", "starting_structure": "a measured one from the Crystallography Open Database"}, "values": {"electronic_permittivity": 2.19, "static_permittivity": 5.2, "refractive_index": 1.481, "birefringence": 0, "lowest_optical_vibration_at_Γ_in_cm⁻¹": 131, "highest_vibration_at_Γ_without_the_longitudinal_shift_in_cm⁻¹": 131, "highest_vibration_at_Γ_with_the_longitudinal_shift_in_cm⁻¹": 203}, "notes_on_the_results": {"notes": ["Electronic permittivity ε∞, with the ions held: 2.19. Well below the gap and above the vibrations, the mean gives a refractive index of 1.481.", "Born charges in e, as means over directions: K +1.12, Cl −1.12.", "Static permittivity, with the ions free and the cell held: 5.23. The ions' part comes from the vibration at 131 cm⁻¹, whose kinetic energy is 52% Cl and 48% K.", "Optical vibrations at Γ, without the longitudinal shift, in cm⁻¹: 131* (×3). Those marked * are infrared-active. With the field that a long polar wave brings, the highest frequency in any direction is 203 cm⁻¹."]}, "run_times": {"this_calculation": ["Our DFT code, PBE0 DFPT Γ-point phonons with their ground state (2 atoms, 5×5×5 k-mesh): 51 s on 16 vCPUs (Intel Xeon).", "Our DFT code, PBE0 single point (2 atoms, 4×4×4 k-mesh): 12 s on 16 vCPUs (Intel Xeon).", "Our DFT code, PBE0 DFPT permittivity and Born charges with their ground state (2 atoms, 4×4×4 k-mesh): 17 s on 16 vCPUs (Intel Xeon).", "Together these used 21 vCPU-minutes."]}}